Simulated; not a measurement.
{"formula": "Ca2AgF6", "space_group": "P-1", "property": "band gap and magnetic moments under pressure", "method": {"name": "r²SCAN, from cells of slightly less and more volume with the shape and atoms relaxed, at 0 K", "program": "dft", "known_error": "In our tests of r²SCAN on nine mostly stiff crystals without moments, the gap's dE/d ln V was on average 1.0 eV from the measured one and its dE/dP 7 meV per GPa, though a soft crystal's error per GPa can be many times that, and those tests say nothing of a magnet's slopes."}, "notes": ["The remaining notes are on the crystal's structure and ground state.", "r²SCAN can choose the wrong magnetic order, or give one to a crystal that really has none."], "caution": "The crystal's structure or ground state is in some doubt; see the notes after the results.", "values": {"gap_slope_with_pressure_meV_per_GPa": -47.7, "gap_slope_with_log_volume_eV": 3.28, "least_direct_gap_slope_with_log_volume_eV": 2.64, "log_moment_slope_with_log_volume": 0.15, "hydrostatic_bulk_modulus_GPa": 68.8}, "structure": {"cell": {"a": 3.901, "b": 5.453, "c": 6.442, "alpha": 108.82, "beta": 106.23, "gamma": 94.37}, "sites": [["Ag", "1a", 0, 0, 0], ["Ca", "2i", 0.3256, 0.3341, 0.6652], ["F", "2i", 0.1615, 0.4628, 0.3456], ["F", "2i", 0.1889, 0.9513, 0.3291], ["F", "2i", 0.4539, 0.2563, 0.0134]], "relaxed_in": "r²SCAN", "starting_structure": "a calculated one from the Alexandria database"}, "ground_state": {"method": "r²SCAN", "program": "dft", "energy_above_hull_meV_per_atom": 39, "band_gap_eV": 1.12, "magnetic_order": "ferromagnetic"}, "notes_on_the_results": {"notes": ["With 2% less and more volume (steps of 0.02 in ln V), and the shape and atoms relaxed, in the same magnetic order, the pressure changes by +1.49 and −1.26 GPa, which is a bulk modulus of 68.8 GPa. Each 1% of volume changes a by 0.43%, b by 0.40% and c by 0.15%, and the angles too.", "The r²SCAN gap changes by −68 meV when squeezed and by +63 meV when stretched, so dE/d ln V is 3.28 eV and dE/dP is −47.7 meV per GPa.", "The least direct gap changes by −50 meV when squeezed and by +56 meV when stretched, so its dE/d ln V is 2.64 eV and its dE/dP is −38.4 meV per GPa.", "The integral of the spin density's size, which is 0.12 μB per atom, changes by −0.30% when squeezed and by +0.28% when stretched, so d ln m/d ln V is 0.15. The net moment doesn't change.", "The remaining notes are on the crystal's structure and ground state.", "The crystal's relaxation began in space group Immm with 9 atoms in the primitive cell, and didn't keep that symmetry.", "Without a U, the gap in r²SCAN of a compound with moments on an open d shell can be several times too narrow."]}, "run_times": {"this_property": ["r²SCAN relaxation in a fixed cell, 9 runs (36 atoms, 80 k-points, spin-polarised): from 84 s (3 steps) to 2.6 min (4 steps) on 16 vCPUs (AMD EPYC), summing to 17 min.", "r²SCAN single point, 3 runs (9 atoms, spin-polarised): from 12 s (360 k-points) to 14 s (330 k-points) on 16 vCPUs (AMD EPYC), summing to 38 s.", "r²SCAN single point with band energies, 3 runs (9 atoms, spin-polarised): from 15 s (330 k-points, bands at 116 k-points) to 22 s (330 k-points, bands at 152 k-points) on 16 vCPUs (AMD EPYC), summing to 55 s.", "Together these used 5.0 vCPU-hours."]}}